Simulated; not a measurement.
{"formula": "C2H7N4NaO2", "space_group": "Pnma", "property": "large polarons", "method": {"name": "r²SCAN+rVV10, by Fröhlich's model and Feynman's solution of it, from the band masses, the Born charges and the vibrations at Γ, with the response to a field in r²SCAN", "program": "dft", "known_error": "In our tests on six simple semiconductors and halides, the electrons' coupling lay within 20% of the value that follows from measurements in five (listed by Devreese, arXiv:cond-mat/0004497) and was half of it in CuCl (whose measured phonon we took from memory), and holes, edges of d or f bands and compounds of Pb, Bi or Po weren't tested."}, "notes": ["Masses are in electron masses, at the polar phonons' energy from each band edge, and α is the Fröhlich coupling. The model leaves out short-range forces, which can trap a carrier whatever its α.", "Here k is in the reciprocal vectors of the cell that is given.", "The remaining notes are on the crystal's structure and ground state.", "The gap in r²SCAN+rVV10 is typically 20 to 30% too narrow, by our tests."], "caution": "Some of these results are doubtful; see the notes after them.", "structure": {"cell": {"a": 6.833, "b": 6.748, "c": 12.01}, "sites": [["Na", "4c", 0.1331, 0.25, 0.2241], ["C", "4c", 0.1182, 0.25, 0.518], ["C", "4c", 0.3339, 0.25, 0.5282], ["O", "8d", 0.1263, 0.5098, 0.7796], ["N", "4c", 0.0169, 0.25, 0.4228], ["N", "4c", 0.3163, 0.25, 0.938], ["N", "4c", 0.3284, 0.25, 0.0469], ["N", "4c", 0.4974, 0.25, 0.8946], ["H", "4c", 0.3751, 0.25, 0.6157], ["H", "8d", 0.0777, 0.0789, 0.7212], ["H", "8d", 0.1028, 0.6197, -0.0115], ["H", "8d", 0.1755, 0.0778, 0.8379]], "relaxed_in": "r²SCAN+rVV10", "starting_structure": "a measured one from the Crystallography Open Database"}, "values": {"electron_frohlich_coupling": null, "electron_polaron_binding_meV": null, "electron_polaron_mass_m_e": null, "hole_frohlich_coupling": null, "hole_polaron_binding_meV": null, "hole_polaron_mass_m_e": null, "mean_longitudinal_polar_phonon_meV": null}, "ground_state": {"method": "r²SCAN+rVV10", "program": "dft", "energy_above_hull_meV_per_atom": 155, "magnetic_order": "none"}, "notes_on_the_results": {"notes": ["A vibration at Γ is imaginary, at 100i cm⁻¹, so the crystal would distort. That vibration's kinetic energy is 95% H.", "ε∞ is 2.43. What follows is for the undistorted crystal, and leaves out any vibration that stays imaginary with the long wave's own field. By the others, 1/ε∞ − 1/ε₀, as a mean over directions, is 0.165. The longitudinal polar modes that screen most lie between 17 and 101 meV. One mean stands for them only roughly. Of all this, only ε∞ counts as a value.", "Electrons, at a point near k = (0.27, 0, 0): the conductivity mass is 4.7, and α uses ⟨√m⟩² = 8.2. Summed over the polar modes, α is 8.89, and with a mean phonon of 43 meV the length √(ħ/2mω) is 3.3 Å. The polaron is bound by 487 meV, and its mass is 590. With the band's anisotropy, the coupling is taken to add to the polaron's mass as α = 10.20 would in a round band. By direction and band, the masses run from about 3.3 to 34 or more, so one mass stands for them only roughly. The polaron's binding and mass are unsure, since so strongly coupled a carrier may well trap itself and hop, which a large polaron's model doesn't describe. None of these numbers for the electrons counts as a value, since the crystal would distort, and since in r²SCAN+rVV10 another valley at the zone-boundary point k = (0.5, 0, 0.5), or a flat stretch of the band, lies within 0.05 eV of their edge, and the model leaves that out.", "Holes, at a point near k = (0.33, 0, 0): the conductivity mass is 9.3, and α uses ⟨√m⟩² = 10, over 2 bands. Summed over the polar modes, α is 10.05, and with a mean phonon of 43 meV the length √(ħ/2mω) is 2.9 Å. The polaron is bound by 587 meV, and its mass is 8700. With the band's anisotropy, the coupling is taken to add to the polaron's mass as α = 15.53 would in a round band. The bands' mixing, which is left out, would make the polaron heavier. By direction and band, the masses run from about 4.2 to 320 or more, so one mass stands for them only roughly. The polaron's binding and mass are unsure, since so strongly coupled a carrier may well trap itself and hop, which a large polaron's model doesn't describe. None of these numbers for the holes counts as a value, since the crystal would distort.", "The remaining notes are on the crystal's structure and ground state.", "Its volume ends 7% smaller than in the measured structure from which it began. The calculation leaves out thermal and zero-point expansion."]}, "run_times": {"this_property": ["r²SCAN+rVV10 finite-difference Γ-point phonons with their ground state (64 atoms, 18 k-points): 9.8 min on 16 vCPUs (Intel Xeon).", "r²SCAN DFPT permittivity and Born charges with their ground state (64 atoms, 18 k-points, further k-points of its own for the field's response): 24 s on 16 vCPUs (Intel Xeon).", "r²SCAN+rVV10 single point with band energies, 6 runs (64 atoms, 18 k-points): from 4 s (bands at 5 k-points) to 56 s (bands at 99 k-points) on 16 vCPUs, summing to 2.2 min.", "Together these used 3.3 vCPU-hours."]}}